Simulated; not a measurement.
{"formula": "CaYAuS3", "space_group": "Cmcm", "property": "effective masses", "method": {"name": "r²SCAN without spin–orbit coupling or phonons, as the bare bands' conductivity masses, averaged over each edge's carriers at 300 K", "program": "The DFT code and BoltzTraP2 26.3.1", "known_error": "In our tests against HSE06 with spin–orbit coupling, r²SCAN's mean masses were 8% off for the electrons of 12 semiconductors and 13% off for the holes of nine, which were mostly too light."}, "notes": ["A carrier's mass is the harmonic mean over directions.", "The distance to the next band is the least at one k-point, among the states within 0.1 eV of the edge.", "Spin–orbit coupling on its heavy atoms can change the masses markedly.", "The remaining notes are on the crystal's structure and ground state.", "The gap in r²SCAN is typically 20 to 30% too narrow, by our tests."], "values": {"electron_mass_mₑ": 0.69, "electron_masses_by_direction_mₑ": {"along a": 0.48, "along c": 0.85, "along b": 0.93}, "electron_density_of_states_mass_mₑ": 0.8, "effective_density_of_conduction_states_at_300_K_per_cm3": 1.8e+19, "conduction_bottom_at": "Γ", "distance_to_the_next_conduction_band_eV": 0.07, "hole_mass_mₑ": 0.95, "hole_masses_by_direction_mₑ": {"along c": 0.51, "along a": 1.2, "along b": 2.6}, "hole_density_of_states_mass_mₑ": 1.2, "effective_density_of_valence_states_at_300_K_per_cm3": 3.1e+19, "valence_top_at": "Γ", "distance_to_the_next_valence_band_eV": 0.01}, "structure": {"cell": {"a": 3.908, "b": 12.927, "c": 10.347}, "sites": [["Ca", "4c", 0, 0.2416, 0.25], ["Y", "4a", 0, 0, 0], ["Au", "4c", 0, 0.5287, 0.25], ["S", "4c", 0, 0.9011, 0.25], ["S", "8f", 0, 0.3561, 0.5616]], "relaxed_in": "r²SCAN", "starting_structure": "a calculated one from the Open Quantum Materials Database"}, "ground_state": {"method": "r²SCAN", "program": "dft", "energy_above_hull_meV_per_atom": 138, "magnetic_order": "none"}, "run_times": {"this_property": ["r²SCAN single point with band energies, 2 runs (12 atoms, 48 k-points): 13 s (bands at 50 k-points) and 13 s (bands at 44 k-points) on 4 vCPUs (AMD EPYC).", "r²SCAN single point with band energies, 4 runs (12 atoms, 48 k-points): from 10 s (bands at 250 k-points) to 13 s (bands at 320 k-points) on 16 vCPUs (AMD EPYC), summing to 46 s.", "BoltzTraP2, band interpolation and Boltzmann transport (12 atoms, 7 bands, 481 irreducible k-points): 15 s on 4 vCPUs (AMD EPYC).", "Together these used 15 vCPU-minutes."]}}